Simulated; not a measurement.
{"property": "capture of carriers at a defect's level", "host": "monoclinic HfO₂", "formula": "HfO2", "space_group": "P2_1/c", "defect": "Pd on a site of Hf", "symbol": "Pd_Hf", "level": "(-1/-2)", "method": "Every value is calculated by DFT, and not measured, in our plane-wave PAW DFT code. Each is under its method's name: the screened hybrid HSE06; DD-r²SCAN, which is r²SCAN with a share of 1/ε∞ = 0.22 of unscreened exact exchange; the middle-range hybrid HISS; or plain r²SCAN, whose gap is too narrow. The cell has 144 sites, on r²SCAN's lattice, with one mean-value k-point and smooth cutoffs centred on 510 eV (HSE06 and HISS) and 540 eV (DD-r²SCAN and r²SCAN). Each charge's start came from a search of many sites, shapes and spins in r²SCAN and HSE06. HSE06 relaxed those starts. To find two states that a downhill path joins, one charge's structure is then given the other charge and relaxed. Each method relaxed both states at those spins, and followed each along the line through the minima, with closed shells kept unpolarised. Lower electronic states were searched for at both minima's structures, and not at the other points. The points take a looser SCF tolerance than the default, which moved a test's energy by under 0.2 meV. Where the carrier leaves its orbital on the defect, the difference of the two curves is extended as a straight line. Levels have Kumagai and Oba's correction (Phys. Rev. B 89, 195205), and count from that method's own band edges. The ions beyond the cell are added, as a second vibration that a point charge displaces, to the relaxation energies, Huang–Rhys factors, light, barriers and cross-sections. Cross-sections follow Alkauskas, Yan and Van de Walle (Phys. Rev. B 90, 075202), on each method's anharmonic curves. All take HSE06's electron–phonon coupling with the bands within 26 meV of the edge, uncorrected for the cell's charge, and a point charge's Sommerfeld factor at HSE06's harmonic mean mass. That analysis is by our own code. There is no spin–orbit coupling, dispersion term, vibrational entropy or narrowing of the gap by vibrations.", "lab_check": {"result": "This kind missed most of the marks that were set before it was compared with measurements. Only its levels passed. The figures are HSE06's, mostly for Si, Ge and GaN, and no gate oxide or silicon nitride was checked.", "levels": "Passed in HSE06 and DD-r²SCAN, and missed in the other two. 55 of 57 were found, and missed by 0.13 eV on average (10% of the gap), and by up to 0.67. DD-r²SCAN's missed by 0.13, HISS's by 0.18 and r²SCAN's by 0.28. Differences within a host missed by 0.14 eV, which is 90% of their mean size, though those over 0.2 eV had the right sign in 93% of pairs. The only three in oxides (Ga₂O₃ and ZnO) were all about 0.4 eV too shallow (34 to 71% of their depth). HSE06's gaps of GaN and AlN are 8% too narrow, and the other hybrids' 5 to 16% too wide. Oxides' gaps may be further off.", "relaxation_energies": "Missed. 20 were too large by 0.17 eV on average (53% of the measured mean), as an offset and not a factor, and the other hybrids' were larger still. In GaN about 0.07 eV of that comes from how the measured ones are defined. Changes within a host were good to 28%, and those over 0.1 eV had the right sign in 96% of pairs. Ten phonon energies were 37% too low, largely as they leave out the ions beyond the cell.", "light": "Missed. All 16 energies were too low, by 0.45 eV on average (17%; DD-r²SCAN's missed by 12% and HISS's by 11%) and by up to 1.3 in ZnO, though changes over 0.2 eV within a host all had the right sign. Ten widths in GaN were within 11% on average, but their order was unreliable.", "cross_sections": "Missed badly. 30 of 44 got a value. The 16 that release under three times their relaxation energy were off by a median factor of 10, and by up to 10⁵. The other 14 were off by a median factor of about 6,000, and by up to 10¹⁰ or more, nearly all too low, as were all 7 at attractive centres.", "barriers": "Missed. The cross-sections' own had a value for only 11, which missed by 0.02 eV on average, or as much as their size. Of the 16 classical barriers on the curves, 8 were under 0.1 eV, and the rest were 0.12 to 2.3 eV. So a high barrier or a small cross-section here doesn't show that the real capture is slow."}, "known_error": "A random sample, of 69 levels of 25 defects, was repeated in HSE06 in a cell about twice as large, at one k-point. In gaps over 2 eV the levels moved by 0.3% of the gap on average, the relaxation energies by 1.5% of their mean and the barriers by 5% of theirs. In narrower gaps those were 1.3%, 7% and 27%, the last mostly in a few cases. Cross-sections typically moved under twofold, but at worst by over 10⁵ (in Ge). By the later, fuller set of those repeats, about one in nine distances between the minima, and one in seven Huang–Rhys factors, moved by 10% or more. Searching 26 crossings in all coordinates changed their barriers by about 20% of their mean, and lowered 5 by over 0.1 eV. In a small cell, VASP's HSE06 repeated 172 sums of the two relaxation energies to 0.3% of their mean in the wider gaps, and to 0.5% in the narrower. In one more it ended in another electronic state, and was 55% higher. A barrier that rests on an extended curve is rough. Searching 47 defects again, with three times the random moves, found a state that was over 0.1 eV lower at 5 of their 154 stable charges (3%), all in oxides.", "definitions": "Q is the mass-weighted distance along the straight line from the higher charge's minimum (x = 0) to the lower's (x = 1). A charge's relaxation energy is its energy at the other's structure above its own minimum. Its phonon energy is from the cell's curvature along Q about that minimum, and its Huang–Rhys factor counts the phonons in its relaxation. A barrier on the curves is the least classical energy at which the two states meet, with the carrier at its band's edge. Tunnelling or a crossing off the line can make a real activation energy far lower, and a repulsive centre's field adds to it. Marcus's is (released − λ)²/4λ, for the mean relaxation energy λ, where the two are within twofold. A capture is inverted if it releases more than the final charge's relaxation energy. Light's energies are vertical ones, between the level and that band's edge. They're given where they lie in the gap and both charges keep the carrier on the defect, and don't show that it glows. A width is at half height, for a Gaussian. It takes one vibration along the line for all those in the cell, and so is narrower than they would give wherever soft and stiff ones both take part. A cross-section is for direct capture by many phonons alone, into one final structure, and is the coefficient over √(3kT/m), with the density-of-states mass. It leaves out capture through excited or hydrogen-like states, other vibrations, Auger capture and light, so a real one can be far larger. The carrier is taken to be in its band, though many oxides trap holes by themselves. A host's atom between the sites, with an empty site beside it, has sometimes just swung aside by about 1 Å, with its bonds whole. A small v is a vacancy.", "notes_with_values_in_HSE06_unless_they_name_another_method": ["In this host HSE06 traps a hole with no defect, about 0.11 eV from its band's edge. So a defect binds one only by as much as its level is deeper than that.", "Some of these results are doubtful; see the notes after them."], "band_gap_eV": {"HSE06": 5.72, "DD-r²SCAN": 6.58, "HISS": 6.58, "r²SCAN": 4.59}, "level_above_valence_band_eV": {"HSE06": 1.98, "DD-r²SCAN": 2.45, "HISS": 2.45, "r²SCAN": 1.47}, "distance_between_the_minima_u½Å": {"HSE06": 5.37, "DD-r²SCAN": 5.55, "HISS": 5.46, "r²SCAN": 5.7}, "longest_move_of_an_atom_Å": {"HSE06": 0.44, "DD-r²SCAN": 0.46, "HISS": 0.45, "r²SCAN": 0.48}, "part_of_each_relaxation_energy_from_ions_beyond_the_cell_eV": 0.28, "states": [{"charge": -1, "net_spin_μB": 1, "structure_in_HSE06": "One Pd lies 0.37 Å from a 7-fold site of Hf, with 5 O at 1.93 to 2.33 Å.", "relaxation_energy_eV": {"HSE06": 1.0, "DD-r²SCAN": 1.03, "HISS": 1.08, "r²SCAN": 0.9}, "phonon_energy_meV": {"HSE06": 17, "DD-r²SCAN": 16, "HISS": 17, "r²SCAN": 15}, "Huang_Rhys_factor": {"HSE06": 46.0, "DD-r²SCAN": 49.0, "HISS": 49.0, "r²SCAN": 44.0}}, {"charge": -2, "net_spin_μB": 0, "structure_in_HSE06": "One Pd lies 0.79 Å from a 7-fold site of Hf, with 4 O at 1.96 to 2.04 Å.", "relaxation_energy_eV": {"HSE06": 1.7, "DD-r²SCAN": 1.78, "HISS": 1.82, "r²SCAN": 1.67}, "phonon_energy_meV": {"HSE06": 22, "DD-r²SCAN": 22, "HISS": 23, "r²SCAN": 21}, "Huang_Rhys_factor": {"HSE06": 68.0, "DD-r²SCAN": 71.0, "HISS": 71.0, "r²SCAN": 69.0}}], "electron_capture": {"reaction": "Pd_Hf(-1) + e⁻ → Pd_Hf(-2)", "centre": "repulsive", "energy_released_eV": {"HSE06": 3.74, "DD-r²SCAN": 4.13, "HISS": 4.12, "r²SCAN": 3.11}, "barrier_rests_on_an_extended_curve_in": "HSE06, DD-r²SCAN, HISS and r²SCAN", "Marcus's_barrier_eV": {"HSE06": 1.06, "DD-r²SCAN": 1.32, "HISS": 1.24, "r²SCAN": 0.65}, "emitted_light_eV": {"HSE06": 2.05, "DD-r²SCAN": 2.35, "HISS": 2.31, "r²SCAN": 1.44}, "its_width_at_0_K_eV": {"HSE06": 0.54, "DD-r²SCAN": 0.54, "HISS": 0.55, "r²SCAN": 0.51}, "absorbed_light_that_frees_the_carrier_eV": {"HSE06": 4.74, "DD-r²SCAN": 5.16, "HISS": 5.2, "r²SCAN": 4.01}, "doubts_on_the_cross_section": "The coupling along the line is very weak, as it is where symmetry forbids it, so other vibrations, or a band just past the edge, may carry the capture.", "direct_multiphonon_cross_section_at_300_K_cm²": {"HSE06": "under 1e-24", "DD-r²SCAN": "under 1e-24", "HISS": "under 1e-24", "r²SCAN": 5.3e-23}, "in_HSE06": {"coupling_eV_per_u½Å": 0.0034, "coupling_taken_at": "Pd_Hf(-1)", "Sommerfeld_factor_at_300_K": 0.009}}, "hole_capture": {"reaction": "Pd_Hf(-2) + h⁺ → Pd_Hf(-1)", "centre": "attractive", "energy_released_eV": {"HSE06": 1.98, "DD-r²SCAN": 2.45, "HISS": 2.45, "r²SCAN": 1.47}, "barrier_rests_on_an_extended_curve_in": "HSE06, DD-r²SCAN, HISS and r²SCAN", "barrier_on_the_curves_eV": {"r²SCAN": 0.07}, "Marcus's_barrier_eV": {"HSE06": 0.07, "DD-r²SCAN": 0.19, "HISS": 0.17, "r²SCAN": 0.01}, "emitted_light_eV": {"HSE06": 0.98, "DD-r²SCAN": 1.42, "HISS": 1.38, "r²SCAN": 0.57}, "absorbed_light_that_frees_the_carrier_eV": {"HSE06": 3.67, "DD-r²SCAN": 4.23, "HISS": 4.27, "r²SCAN": 3.14}, "doubts_on_the_cross_section": "An attractive centre often captures much faster through its hydrogen-like states. A value over 1.4e-14 cm² passes what s-wave scattering allows at 300 K, so it only shows that the capture is very fast.", "direct_multiphonon_cross_section_at_300_K_cm²": {"HSE06": 5e-15, "DD-r²SCAN": 2.1e-17, "HISS": 5.6e-17, "r²SCAN": 1.9e-13}, "its_range_among_the_hybrids_in_decades": 2.4, "in_HSE06": {"coupling_eV_per_u½Å": 0.016, "coupling_taken_at": "Pd_Hf(-1)", "Sommerfeld_factor_at_300_K": 30.0, "coefficient_at_300_K_cm³_per_s": 3.3e-08, "cross_section_cm²": {"150 K": 3e-15, "450 K": 9e-15}, "its_activation_energy_near_300_K_eV": 0.03}}, "agreement_between_methods": {"the_level_lies": {"in the gap's lower half": "HSE06, DD-r²SCAN, HISS and r²SCAN"}, "the_lower_barrier_on_the_curves_is": {"the hole's": "HSE06, DD-r²SCAN, HISS and r²SCAN"}, "the_electron's_capture_is": {"inverted": "HSE06, DD-r²SCAN, HISS and r²SCAN"}, "the_hole's_capture_is": {"inverted": "HSE06, DD-r²SCAN, HISS and r²SCAN"}, "range_of_λ_among_the_hybrids_as_percent_of_its_mean": 7}, "atoms_in_HSE06": {"orbital_that_takes_the_carrier": "By Löwdin's projections at x = 0.5 and one k-point, which can make like atoms differ, it has 62% on Pd1 (mostly d), 11% on O2 (mostly p), 7% on O3 (mostly p) and 7% on O5 (mostly p), and 1% on the half of the atoms that is furthest from the defect.", "bonds_and_near_distances_that_change_most_Å_from_-1_to_-2": ["O5–Pd1 2.328 → 2.966", "O6–Pd1 2.554 → 3.015", "O4–Pd1 2.136 → 2.036", "Hf1–O5 2.020 → 1.931", "O1–Pd1 1.935 → 2.010", "Hf1–O7 2.192 → 2.266"], "columns": "atom | place at x = 0, in Å from the defect's middle | move to x = 1, in Å | moments at x = 0 and 1, in μB | Bader charges likewise", "nearest_atoms": ["Pd1 | 0.00 0.00 0.00 | 0.09 -0.04 -0.43 | 0.64 0.00 | 1.36 0.98", "O1 | 1.54 1.01 0.59 | 0.06 -0.09 -0.10 | -0.01 0.00 | -1.17 -1.25", "O2 | 1.06 -1.59 -0.50 | -0.10 -0.19 0.15 | 0.11 0.00 | -1.18 -1.23", "O3 | -0.85 1.45 -1.18 | -0.07 0.08 0.02 | 0.06 0.00 | -1.28 -1.30", "O4 | -1.33 -1.10 -1.26 | -0.02 -0.02 -0.11 | -0.01 0.00 | -1.30 -1.30", "O5 | 0.56 -0.82 2.10 | -0.04 0.09 0.32 | 0.11 0.00 | -1.26 -1.30", "O6 | -1.36 1.54 1.51 | -0.07 0.07 0.06 | 0.04 0.00 | -1.35 -1.35", "Hf1 | 2.20 0.31 2.45 | -0.05 0.00 -0.03 | 0.00 0.00 | 2.77 2.75", "O7 | 3.80 1.46 1.49 | 0.04 0.02 -0.01 | 0.00 0.00 | -1.41 -1.42"]}, "curves_in_HSE06": {"columns": "x | Q in u½Å | the cell's energy in eV above its own minimum, of Pd_Hf(-1) | of Pd_Hf(-2). Brackets mark a point that the curve leaves out, as one charge's electrons are changing their state there or before it, and a dash one that wasn't obtained.", "points": ["-1.20 | -6.47 | 2.639 | –", "-1.03 | -5.52 | 1.625 | –", "-0.72 | -3.86 | 0.622 | (3.432)", "-0.41 | -2.21 | 0.188 | (2.568)", "0.00 | 0.00 | 0.000 | 1.415", "0.25 | 1.34 | 0.053 | 0.837", "0.50 | 2.68 | 0.204 | 0.390", "0.75 | 4.03 | 0.452 | 0.102", "1.00 | 5.37 | (0.713) | 0.000", "1.30 | 6.96 | (1.142) | 0.152", "1.59 | 8.51 | (1.789) | 0.605", "1.89 | 10.13 | (2.714) | 1.395", "2.21 | 11.87 | (3.974) | 2.580"]}, "host_crystal": {"primitive_cell_Å": ["5.1136 0.0000 -0.0068", "0.0000 5.1816 0.0000", "-0.8647 0.0000 5.2237"], "supercell_matrix": [[-1, 2, -1], [1, 2, 1], [2, -1, -1]], "nearest_image_Å": 12.4, "means_over_directions_in_r²SCAN": {"optical_permittivity": 4.55, "static_permittivity": 17.6, "mean_longitudinal_optical_phonon_meV": 83}, "masses_of_one_band_and_valley_in_HSE06": {"electron": {"density_of_states": 1.6, "harmonic_mean": 1.3}, "hole": {"density_of_states": 3.1, "harmonic_mean": 2.7}}}, "notes_on_the_results": {"notes_with_values_in_HSE06_unless_they_name_another_method": ["This Pd_Hf(-1) lies 0.48 eV above the lowest that was found at that charge, and so is metastable. The level between the two charges' lowest states is at 2.45 eV from the valence band's edge.", "At the other charge's structure Pd_Hf(-2) has a lower electronic state than the one whose values are given: by 0.17 eV in DD-r²SCAN (net spin 2 μB), 0.09 eV in HISS (net spin 0 μB) and 0.09 eV in r²SCAN (net spin 0 μB).", "In HSE06, DD-r²SCAN, HISS and r²SCAN the carrier changes its orbital on the defect between the minima. The curves keep to one orbital, so barriers beyond that change are less sure."]}, "run_times": ["HSE06 relaxation and search for lower electronic states in our DFT code, 4 runs (144 atoms): 30 to 252 s each on one H100.", "HSE06 in our DFT code: both charges' relaxations, the points of both curves, and the searches for lower electronic states (144 atoms): 317 s on one H100.", "HSE06 relaxation of the perfect supercell, and band edges in the primitive cell, in our DFT code (144 atoms): 19 s on one H200.", "HSE06 electron–phonon couplings with the band edges in our DFT code (144 atoms): 199 s on one H100.", "DD-r²SCAN in our DFT code: both charges' relaxations, the points of both curves, and the searches for lower electronic states (144 atoms): 426 s on one H100.", "DD-r²SCAN relaxation of the perfect supercell, and band edges in the primitive cell, in our DFT code (144 atoms): 17 s on one H200.", "HISS in our DFT code: both charges' relaxations, the points of both curves, and the searches for lower electronic states (144 atoms): 416 s on one H100.", "HISS relaxation of the perfect supercell, and band edges in the primitive cell, in our DFT code (144 atoms): 49 s on one H200.", "r²SCAN in our DFT code: both charges' relaxations, the points of both curves, and the searches for lower electronic states (144 atoms): 2,491 s on 32 vCPUs (AMD EPYC 9755).", "r²SCAN relaxation of the perfect supercell, and band edges in the primitive cell, in our DFT code (144 atoms): 20 s on 32 vCPUs (AMD EPYC)."]}